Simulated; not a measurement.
{"formula": "Ca6PdO8", "space_group": "Fm-3m", "property": "electronic permittivity and Born charges", "method": {"name": "HSE06 perturbation theory, with the ions held, on the structure from r²SCAN", "program": "dft", "known_error": "In our tests of HSE06 on 19 crystals without moments, the electronic permittivity was typically 2% from the measured one, and at worst 35% too low."}, "notes": ["The indices and the reflectance, at normal incidence, hold well below the gap and above the vibrations, and the polarisability is by Clausius and Mossotti's relation.", "Tensors have x along a and y in the plane of a and b, and a Born tensor is that of the atom at its site's listed position, with a row for each direction of the field. An element's sites are numbered in the structure's order.", "The structure's stability wasn't tested in HSE06.", "The remaining notes are on the crystal's structure and ground state.", "In our tests on compounds of Rh, Ir, Pd, Pt or Au with oxygen or a halogen, the gap in r²SCAN was typically 30 to 50% narrower than HSE06's, which may itself be too wide."], "values": {"electronic_permittivity": 3.65, "refractive_index": 1.91, "principal_refractive_indices": [1.91, 1.91, 1.91], "birefringence": 0.0, "reflectance_below_the_gap": 0.098, "electronic_polarisability_Å3_per_formula_unit": 23.5, "electronic_permittivity_tensor": [[3.65, 0, 0], [0, 3.65, 0], [0, 0, 3.65]], "born_charges_e": [{"site": "Ca", "mean": 2.32, "tensor": [[2.39, 0, 0], [0, 2.28, 1.09], [0, 1.09, 2.28]]}, {"site": "Pd", "mean": 2.27}, {"site": "O1", "mean": -2.24}, {"site": "O2", "mean": -1.95, "tensor": [[-2.49, 0, 0], [0, -1.68, 0], [0, 0, -1.68]]}]}, "structure": {"cell": {"a": 9.435}, "sites": [["Ca", "24d", 0, 0.25, 0.25], ["Pd", "4a", 0, 0, 0], ["O", "8c", 0.25, 0.25, 0.25], ["O", "24e", 0.2195, 0, 0]], "relaxed_in": "r²SCAN", "starting_structure": "a guess, made by putting other elements into another crystal's structure, and relaxing or resizing it with learned potentials"}, "ground_state": {"method": "r²SCAN", "program": "dft", "energy_above_hull_meV_per_atom": 0, "magnetic_order": "none"}, "run_times": {"this_property": ["HSE06 single point (15 atoms, 3×3×3 k-mesh): 10 s on 16 vCPUs (AMD EPYC).", "HSE06 DFPT permittivity and Born charges with their ground state (15 atoms, 3×3×3 k-mesh, further k-points of its own for the field's response): 50 s on 16 vCPUs (AMD EPYC).", "Together these used 16 vCPU-minutes."]}}